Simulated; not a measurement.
{"formula": "IrSe2", "space_group": "P-1", "property": "band gap", "method": {"name": "HSE06, without phonons or spin–orbit coupling, but for the values that name the coupling", "program": "dft", "known_error": "In our tests on nine compounds of Pd, Pt or Ir without moments, none an oxide, fluoride or chloride, HSE06 missed the measured gap by 0.3 eV on average, either way."}, "notes": ["In our tests on eight semiconductors of Ru or Ir, HSE06's gaps were 0.3 eV wider than measured on average, and r²SCAN's were the nearer in six.", "HSE06's band edges were sought on its k-mesh, at points where the ground state's bands lie at or near their edges, and where its own levels pointed to a narrower gap. So a place that symmetry doesn't fix is usually taken from those bands, and is only rough.", "The change that spin–orbit coupling makes to the gap is from HSE06 made self-consistent with it.", "Coordinates of k are in the reciprocal axes of the conventional cell."], "structure": {"cell": {"a": 3.709, "b": 5.935, "c": 6.179, "alpha": 97.45, "beta": 105.66, "gamma": 96.57}, "sites": [["Ir", "2i", 0.1973, 0.2207, 0.0074], ["Se", "2i", 0.2001, 0.8698, 0.7489], ["Se", "2i", 0.375, 0.6273, 0.2167]], "relaxed_in": "r²SCAN+rVV10", "starting_structure": "a calculated one from the Alexandria database"}, "values": {"band_gap_eV": 0.79, "gap_type": "indirect", "valence_top_at": "near k = (0.02, 0.2, −0.01)", "conduction_bottom_at": "near k = (0.31, 0.06, 0.13)", "least_direct_gap_eV": 1.05, "least_direct_gap_at": "near k = (0.05, 0.24, −0.03)", "band_gap_with_spin_orbit_eV": 0.75, "least_direct_gap_with_spin_orbit_eV": 1.03}, "measured": ["Measured on IrSe2 (orthorhombic, Pnma): optical gap 1.0 eV (polycrystal, p-type, approximate value).", "Measured on IrSe2 (Pnma): optical gap 1.0 eV (298 K, approximate)."], "ground_state": {"method": "r²SCAN+rVV10", "program": "dft", "energy_above_hull_meV_per_atom": 66, "band_gap_eV": 0.41, "band_gap_with_spin_orbit_eV": 0.39, "magnetic_order": "none"}, "notes_on_the_results": {"notes": ["The remaining notes are on the crystal's structure and ground state.", "The crystal lies 66 meV per atom above another structure of this formula, a measured one (COD 9009096) in space group Pnma."]}, "run_times": {"this_property": ["HSE06 single point with band energies (6 atoms, 128 k-points, bands at 6 k-points): 20 s on 16 vCPUs (AMD EPYC).", "HSE06 single point (6 atoms, 128 k-points): 16 s on 16 vCPUs (AMD EPYC).", "HSE06 single point with band energies, 2 runs (6 atoms, bands at 4 k-points): 17 s (40 k-points) and 55 s (128 k-points) on 16 vCPUs (Intel Xeon).", "HSE06+SOC single point with band energies (6 atoms, 40 k-points, bands at 4 k-points): 1.8 min on 16 vCPUs (Intel Xeon).", "Together these used 57 vCPU-minutes."]}}